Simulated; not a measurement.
{"reaction": "Zr(SiH3)(NMe2)3 → Zr(NMe2)3 + SiH3", "what": "Loss of SiH3 from tris(dimethylamido)(silyl)zirconium as a radical, in the gas", "ligands": {"SiH3": "silyl", "NMe2": "dimethylamido"}, "about": "Each species is calculated as one uncharged molecule in vacuum, in its lowest form found, whatever its form in a real solid, liquid or vapour. Molecules are chosen to fill series, and some have never been made.", "series": ["Loss of SiH3 from M(SiH3)(NMe2)3 as a radical, in the gas", "Loss of X from Zr(NMe2)3X as a radical, in the gas", "Loss of SiH3 from Zr(SiH3)Z3 as a radical, in the gas"], "method": {"program": "The DFT code, in Gaussian basis sets, with all electrons and scalar relativity (X2C).", "structures": "Shapes, conformers and spins were searched with the learned potential OrbMol-v2. The lowest few of each spin were then relaxed in PBE0-D3(BJ), which also gave the harmonic vibrations. That used x2c-TZVPPall on C and H, and the energies' basis on other atoms.", "energies": "Single points on those structures, each with a search for lower electronic states, in x2c-TZVPPall (quadruple zeta from K on) with added diffuse functions, and with no counterpoise correction. Open shells are unrestricted, and so is a singlet where that lowers it. Each species has the spin that is lowest in ωB97M-V, which is the main method. ωB97M(2) is a double hybrid. Its second-order term can fail badly for a partly filled d shell, above all in the first row.", "CCSD(T)": "On restricted Hartree–Fock orbitals, in x2c-TZVPPall, plus MP2's change on going to x2c-QZVPPall with added diffuse functions. Hf to Hg instead have cc-pwCVTZ-PP and cc-pwCVQZ-PP, with core potentials. The valence is correlated, with any shells just under it, and the rest is frozen. It isn't extrapolated to a complete basis.", "thermal_terms": "An ideal gas at 1 bar, of rigid rotors with PBE0-D3(BJ)'s unscaled harmonic vibrations. The entropy of modes under about 100 cm⁻¹ is damped by Grimme's formula. Only one conformer counts, so entropies and free energies of floppy molecules are rough. All the methods share these terms, and the spin–orbit shift.", "charges_and_bond_orders": "Intrinsic charges and spin populations come from the DFT code's own form of intrinsic atomic orbitals, and bond orders are Wiberg–Mayer indices in similar orbitals.", "spin_orbit_coupling": "Its shift is that of self-consistent two-component PBE0, in a triple-zeta basis with spin–orbit core potentials on heavy atoms. A light degenerate radical has its first-order lowering instead, and a free F, Cl or Br atom has its hydride's shift plus that lowering (an atom's from the DFT code's built-in PBE atom)."}, "check_against_measurements": "This reaction counts as unchecked, as the check had too few cases like it. On 30 measured transition metals' bond enthalpies (nearly all to F, Cl or methyl, and none of them to Zr or Hf), ωB97M-V is off by a mean of 18 kJ/mol (4.8%), and passes the marks that were set beforehand.", "check_of_the_search": "Of 139 random reactions that were searched again, with 2.5 times the effort and other random starts, 0 of 263 species and 2 of 32 saddles came out over 4 kJ/mol lower. The largest fall in a barrier was 41 kJ/mol (13%). The reaction enthalpies moved by a mean of 0.1 kJ/mol (0.04%). That leaves out 1 whose repeat hadn't ended.", "products_less_reactants": {"enthalpy_at_298_K_kJ_per_mol": {"ωB97M-V": 285.4, "PBE0-D3(BJ)": 274.2, "r²SCAN-D4": 262.8, "ωB97M(2)": 283.0, "CCSD(T)": 281.7}, "agreement": "The 5 values agree on its sign. They span 23 kJ/mol, or 8% of ωB97M-V's.", "its_parts_kJ_per_mol": {"ωB97M-V electronic energy": 292.1, "spin–orbit shift": 0.0, "PBE0-D3(BJ) zero-point energy": -8.4, "heating to 298 K": 1.6}, "PBE0-D3(BJ)_entropy_at_298_K_J_per_mol_K": 162, "ωB97M-V_Gibbs_energy_at_1_bar_kJ_per_mol": {"298 K": 237, "500 K": 203, "700 K": 170}, "D3(BJ)_dispersion's_part_of_PBE0's_value_kJ_per_mol": 15.6}, "the_broken_bond_in_PBE0-D3(BJ)": {"ligand": "SiH3", "distances_Å": {"Zr–Si": 2.776}, "bond_order": 0.79, "relaxed_force_constant_N_per_m": 95, "ligand's_intrinsic_charge_e": -0.42, "ligand's_Bader_charge_e": -0.55, "electronic_energy_to_part_the_unrelaxed_fragments_kJ_per_mol": 298, "their_relaxation_afterwards_kJ_per_mol": {"the rest": -8, "the ligand": -10}}, "ceilings_on_the_rate": {"method": "A rough ceiling, as no path was searched: the equilibrium constant, times the rate at which the two products would rejoin if every collision of hard spheres 5 Å across did so, and at most kT/h. A barrier to rejoining, a change of spin or the need to line up makes the real rate lower, perhaps by powers of ten. It's the forward rate alone, in the high-pressure limit, so a small molecule at a reactor's pressure can be far slower, and a surface far faster. The rates aren't checked against measurements, and an error of 10 kJ/mol changes one 8-fold at 300 °C. The methods share their entropies, whose error can be tenfold too, and isn't in the spread.", "200 °C": {"log10_of_the_rate_per_s": {"ωB97M-V": -13.1, "PBE0-D3(BJ)": -11.8, "r²SCAN-D4": -10.6, "ωB97M(2)": -12.8, "CCSD(T)": -12.7}, "spread_across_methods_in_powers_of_ten": 2.5, "in_ωB97M-V": {"set_by": "the products' parting", "ΔH_kJ_per_mol": 283, "log10_of_the_prefactor_of_exp(−ΔH/RT)_per_s": 18.2}}, "300 °C": {"log10_of_the_rate_per_s": {"ωB97M-V": -7.6, "PBE0-D3(BJ)": -6.6, "r²SCAN-D4": -5.5, "ωB97M(2)": -7.4, "CCSD(T)": -7.3}, "spread_across_methods_in_powers_of_ten": 2.1, "in_ωB97M-V": {"set_by": "the products' parting", "ΔH_kJ_per_mol": 282, "log10_of_the_prefactor_of_exp(−ΔH/RT)_per_s": 18.1}}, "400 °C": {"log10_of_the_rate_per_s": {"ωB97M-V": -3.8, "PBE0-D3(BJ)": -2.9, "r²SCAN-D4": -2.0, "ωB97M(2)": -3.6, "CCSD(T)": -3.5}, "spread_across_methods_in_powers_of_ten": 1.8, "in_ωB97M-V": {"set_by": "the products' parting", "ΔH_kJ_per_mol": 280, "log10_of_the_prefactor_of_exp(−ΔH/RT)_per_s": 18.0}}}, "species": [{"species": "Zr(SiH3)(NMe2)3", "name": "tris(dimethylamido)(silyl)zirconium", "formula": "C6H21N3SiZr", "spin": "singlet", "starts_relaxed": {"by the learned potential": 32, "by DFT, until clearly higher": 1}, "in_PBE0-D3(BJ)": {"bonds_to_the_centre": [{"ligand": "SiH3", "count": 1, "distances_Å": {"Zr–Si": 2.776}, "bond_order": 0.79, "relaxed_force_constant_N_per_m": 95, "ligand's_intrinsic_charge_e": -0.42}, {"ligand": "NMe2", "count": 3, "distances_Å": {"Zr–N": 2.023}, "bond_order": 1.04, "relaxed_force_constant_N_per_m": 302, "ligand's_intrinsic_charge_e": -0.26}], "angles_degrees": {"N–Zr–N": [114], "N–Zr–Si": [104]}, "centre's_charge_e": {"intrinsic": 1.21, "Bader": 2.19}, "dipole_moment_D": 4.17, "highest_filled_level_eV": -6.13, "orbital_gap_eV": 5.65, "zero_point_energy_kJ_per_mol": 703.2, "entropy_at_298_K_J_per_mol_K": 582, "strongest_harmonic_infrared_bands_[cm⁻¹,km/mol]": [[853, 293], [975, 341], [2129, 403], [2981, 381], [3022, 182]], "atoms_Å": "Zr 0.000 0.000 0.000; Si -1.145 1.328 -2.152; H -2.627 1.129 -2.295; H -0.595 0.932 -3.492; H -0.981 2.820 -2.118; C -0.277 -3.169 -0.404; N -0.786 -1.861 -0.094; C -2.207 -1.858 0.174; H -0.763 -3.594 -1.293; H 0.797 -3.130 -0.594; H -0.442 -3.872 0.425; H -2.463 -2.463 1.055; H -2.569 -0.837 0.360; H -2.782 -2.239 -0.679; C -0.005 2.395 1.619; N -0.595 1.075 1.607; C -1.497 0.854 2.703; H 0.639 2.545 0.742; H 0.613 2.563 2.513; H -0.768 3.182 1.581; H -0.987 0.958 3.671; H -2.329 1.571 2.695; H -1.918 -0.152 2.660; C 2.349 -0.701 -1.529; N 1.986 0.088 -0.373; C 3.104 0.781 0.206; H 3.060 -1.500 -1.278; H 1.464 -1.177 -1.973; H 2.796 -0.083 -2.318; H 2.790 1.360 1.077; H 3.884 0.081 0.537; H 3.568 1.472 -0.511"}}, {"species": "Zr(NMe2)3", "name": "tris(dimethylamido)zirconium", "formula": "C6H18N3Zr", "spin": "doublet", "⟨S²⟩_in_ωB97M-V": 0.752, "starts_relaxed": {"by the learned potential": 32, "by DFT, until clearly higher": 1}, "in_PBE0-D3(BJ)": {"bonds_to_the_centre": [{"ligand": "NMe2", "count": 3, "distances_Å": {"Zr–N": 2.038}, "bond_order": 1.01, "relaxed_force_constant_N_per_m": 280, "ligand's_intrinsic_charge_e": -0.32}], "angles_degrees": {"N–Zr–N": [120]}, "centre's_charge_e": {"intrinsic": 0.97, "Bader": 1.82}, "centre's_intrinsic_spin_population": 1.06, "dipole_moment_D": 0.15, "highest_filled_level_eV": -3.89, "orbital_gap_eV": 3.01, "zero_point_energy_kJ_per_mol": 639.4, "entropy_at_298_K_J_per_mol_K": 526, "strongest_harmonic_infrared_bands_[cm⁻¹,km/mol]": [[549, 135], [982, 383], [1288, 153], [2968, 727], [3006, 228]], "atoms_Å": "Zr 0.000 0.000 0.000; C 1.768 2.464 -0.883; N 0.737 1.900 -0.054; C 0.171 2.877 0.843; H 2.158 1.722 -1.584; H 1.389 3.305 -1.481; H 2.613 2.841 -0.289; H 0.935 3.313 1.503; H -0.584 2.424 1.495; H -0.311 3.705 0.303; C -2.217 -1.719 1.071; N -1.838 -0.353 0.808; C -2.877 0.574 1.168; H -1.401 -2.409 0.830; H -3.095 -2.025 0.484; H -2.457 -1.877 2.132; H -3.108 0.536 2.243; H -2.591 1.600 0.924; H -3.810 0.362 0.627; C 2.380 -1.300 -1.291; N 0.989 -1.499 -0.965; C 0.509 -2.780 -1.409; H 2.557 -1.315 -2.376; H 3.017 -2.074 -0.840; H 2.740 -0.338 -0.911; H -0.555 -2.899 -1.192; H 0.632 -2.901 -2.495; H 1.046 -3.610 -0.926"}}, {"species": "SiH3", "name": "silyl radical", "formula": "H3Si", "smiles": "[SiH3]", "spin": "doublet", "⟨S²⟩_in_ωB97M-V": 0.751}], "run_times": ["search over shapes, conformers and spins, with the learned potential OrbMol-v2, 3 runs (4 to 32 atoms): 11 to 241 s each on 4 vCPUs (AMD EPYC).", "PBE0-D3(BJ) relaxations and vibrations, in the DFT code, 2 runs (28 to 32 atoms): 262 to 424 s each on 16 vCPUs (AMD EPYC).", "single points in four functionals, with PBE0's charges and bond orders, in the DFT code, 2 runs (28 to 32 atoms): 202 to 205 s each on 16 vCPUs (AMD EPYC).", "PBE0-D3(BJ) relaxations and vibrations, in the DFT code (4 atoms): 9 s on 4 vCPUs (AMD EPYC).", "single points in four functionals, with PBE0's charges and bond orders, in the DFT code (4 atoms): 11 s on 4 vCPUs (AMD EPYC).", "PBE0 single points without and with spin–orbit coupling, in the DFT code, 2 runs (28 to 32 atoms): 69 to 133 s each on 8 vCPUs (AMD EPYC).", "CCSD(T) in a triple-zeta basis, and MP2 in a quadruple-zeta one, in the DFT code, 2 runs (28 to 32 atoms): 67 to 113 s each on one H200.", "PBE0 single points without and with spin–orbit coupling, in the DFT code (4 atoms): 4 s on 4 vCPUs (AMD EPYC).", "CCSD(T) in a triple-zeta basis, and MP2 in a quadruple-zeta one, in the DFT code (4 atoms): 4 s on 4 vCPUs (AMD EPYC).", "PBE0-D3(BJ) single points of the two unrelaxed fragments, in the DFT code (28 atoms): 44 s on 8 vCPUs (AMD EPYC)."]}